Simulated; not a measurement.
{"formula": "Ba3La3Ti4NbO18", "space_group": "R3m", "property": "refractive index and optical absorption", "method": {"name": "r²SCAN by independent particles, moved to HSE06's gap, without excitons, local fields, phonons or spin–orbit coupling", "program": "dft", "known_error": "In our tests on 54 crystals with direct gaps over 1.2 eV, it missed the refractive index measured below the gap by 3% on average, while Abbe numbers were about a quarter too high, and absorption near the edge was often only half the measured."}, "notes": ["r²SCAN misplaces the f levels of La, so the transitions from or to them are unreliable.", "The onsets share the error of HSE06's gap. In our tests on 25 oxides of early transition metals to which it gave 2 to 4 eV, HSE06 missed the measured gap, mostly an edge of absorption, by 0.4 eV on average, and was usually too wide.", "The remaining notes are on the crystal's structure and ground state.", "The gap in r²SCAN is typically 20 to 30% too narrow, by our tests."], "structure": {"cell": {"a": 5.624, "c": 40.892}, "sites": [["Ba", "3a", 0, 0, 0], ["Ba", "3a", 0, 0, 0.1732], ["Ba", "3a", 0, 0, 0.4464], ["La", "3a", 0, 0, 0.2721], ["La", "3a", 0, 0, 0.5481], ["La", "3a", 0, 0, 0.7234], ["Ti", "3a", 0, 0, 0.0847], ["Ti", "3a", 0, 0, 0.3605], ["Ti", "3a", 0, 0, 0.6372], ["Ti", "3a", 0, 0, 0.9134], ["Nb", "3a", 0, 0, 0.8118], ["O", "9b", 0.1628, 0.8372, 0.6125], ["O", "9b", 0.164, 0.836, 0.7765], ["O", "9b", 0.1657, 0.8343, 0.501], ["O", "9b", 0.1665, 0.8335, 0.0563], ["O", "9b", 0.168, 0.832, 0.3356], ["O", "9b", 0.1695, 0.8305, 0.8939]], "relaxed_in": "r²SCAN", "starting_structure": "a calculated one from the Alexandria database"}, "values": {"refractive_index_at_long_wavelengths": 2.24, "electronic_permittivity": 5.0, "refractive_index_at_589_nm": 2.31, "refractive_index_at_589_nm_by_polarisation": {"across c": 2.33, "along c": 2.26}, "birefringence_at_long_wavelengths": 0.063, "birefringence_at_589_nm": 0.07, "abbe_number": 24, "onset_of_direct_absorption_at_1_per_μm_eV": 4.12, "onset_above_band_gap_eV": 0.12, "onset_of_direct_absorption_at_10_per_μm_eV": 4.58, "direct_absorption_at_589_nm_per_μm": 0, "efficiency_of_an_ideal_solar_cell_0.5_μm_thick_by_direct_absorption_percent": 0.0}, "ground_state": {"method": "r²SCAN", "program": "dft", "energy_above_hull_meV_per_atom": 43, "magnetic_order": "none"}, "notes_on_the_results": {"notes": ["Every transition is moved up by 1.05 eV, which makes the least direct gap 4.00 eV, as in HSE06. That is also its band gap, to within 0.02 eV.", "The transition across r²SCAN's least direct gap, at Γ, is forbidden or nearly so: its Kane energy 2|p|²/m is under 0.01 eV. The first transition at that point whose mean Kane energy is 1 eV or more lies 0.13 eV higher.", "The polarisations' onsets lie close together: their spread, from where one reaches 1 per μm to where all do, is 0.06 eV.", "Up to 11 eV, the mean ε₂, smoothed by 0.1 eV, has peaks of 6.9 at 6.0 eV and 5.4 at 8.6 eV."]}, "run_times": {"this_property": ["HSE06 single point (29 atoms, 32 k-points): 29 s on 16 vCPUs (AMD EPYC).", "r²SCAN single point with independent-particle optics (29 atoms, 50 k-points, 275 bands, k·p interpolation between the k-points): 3.0 min on 4 vCPUs (AMD EPYC).", "r²SCAN single point with independent-particle optics (29 atoms, 50 k-points, 1 k-point for the optics, 121 empty bands): 59 s on 4 vCPUs (AMD EPYC).", "Together these used 24 vCPU-minutes."]}}